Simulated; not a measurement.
{"formula": "GaSb", "space_group": "F-43m", "property": "the gap in a hybrid made for molecules, with unscreened exchange at long range", "method": {"name": "a long-range corrected hybrid, starting from the crystal as relaxed in r²SCAN+rVV10", "program": "dft", "settings": {"hybrid": "CAM-B3LYP"}, "run_in": "CAM-B3LYP", "as_run": ["The DFT code calculated the crystal as relaxed in r²SCAN+rVV10, with no atom moved, in CAM-B3LYP, which has 19% exact exchange at short range and 65% at long range, with parameters fitted to molecules."], "in_general": "CAM-B3LYP (Yanai et al., 2004) and LC-ωPBE (Vydrov and Scuseria, 2006) lack a crystal's screening. Spin–orbit coupling and zero-point motion are left out. Allowing for those, in our tests CAM-B3LYP's gaps were 1 to 3 eV too wide in semiconductors and main-group oxides, and LC-ωPBE's 4 to 5, reaching 5 and 7 with partly filled d shells. CAM-B3LYP was within about 1 eV in alkali halides and alkaline-earth fluorides. The DFT code gives the levels and the moments. Our own scripts find the band edges, taking levels between the k-mesh's points from a like hybrid of shorter range."}, "notes": ["The DFT code calculated the crystal as relaxed in r²SCAN+rVV10, with no atom moved, in CAM-B3LYP, which has 19% exact exchange at short range and 65% at long range, with parameters fitted to molecules."], "values": {"band_gap_by_CAM-B3LYP_in_eV": 2.85}, "structure": {"cell": {"a": 6.104}, "sites": [["Ga", "4a", 0, 0, 0], ["Sb", "4c", 0.25, 0.25, 0.25]], "relaxed_in": "r²SCAN+rVV10", "starting_structure": "a calculated one from the Materials Project"}, "notes_on_the_results": {"notes": ["Band gap (CAM-B3LYP): 2.85 eV, direct, at Γ. r²SCAN+rVV10's own gap is 0.51 eV, and direct."]}, "run_times": {"this_calculation": ["CAM-B3LYP single point (2 atoms, 7×7×7 k-mesh): 8 s on 16 vCPUs (Intel Xeon).", "The DFT code, double-range-separated hybrid single point with band energies (2 atoms, 7×7×7 k-mesh, bands at 3 k-points): 44 s on 16 vCPUs (Intel Xeon).", "Together these used 14 vCPU-minutes."]}}